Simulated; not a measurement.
{"formula": "SrMnTa2N4", "space_group": "Cmcm", "property": "magnetic ground state among collinear orders", "method": {"name": "r²SCAN", "program": "dft", "known_error": "On metals of V to Ni other than oxides and halides in our tests, it told rightly whether a magnet has a net moment or is an antiferromagnet in 82 of 96, made strong magnets' net moments 14% too large on average, and gave moments to 13 of 22 that have no magnetic order. Its competing phases and elements may have used any of our builds. Put on one zero, their energies agreed within 0.13 meV per atom in nine of ten, but about one magnetic run in fifty ended in another state."}, "notes": ["The moments are spins alone, and a site's is that within a sphere whose radius is about 0.4 of its atom's shortest bond.", "A label such as N3 counts that element's sites, in the structure's order.", "The values with spin–orbit coupling rest on a further run, with no atom moved and the spins started along c. All the others leave it out.", "Plain r²SCAN's moments in the antiferromagnetic metals that we tested were about right where the measured ones are large, but 1 to 2 μB too high where those are about 2 μB or less. Plain r²SCAN also gives moments, small or large, to many metals that have no magnetic order."], "caution": "Some of these results are doubtful; see the notes after them.", "values": {"magnetic_order": "antiferromagnetic", "kind_of_order_is_decided_in_this_method": true, "net_moment_μB_per_formula_unit": 0.0, "site_moments_μB": {"Mn": [2.6, -2.6], "Ta": [0.05, -0.05], "N3": [0.04, -0.04]}, "with_spin_orbit": {"sizes_of_spin_moments_μB": {"Mn": 2.6}}, "without_it_on_the_same_k_points": {"sizes_of_spin_moments_μB": {"Mn": 2.6}}, "list_of_orders": [{"order": "the ground state's order (spins opposed in all of the Mn–Mn pairs at 3.18 Å, half at 5.70 Å and none at 6.55 Å)", "energy_meV_per_magnetic_atom": -110}, {"order": "spins opposed in all of the Mn–Mn pairs at 3.18 Å, half at 5.70 Å and all at 6.55 Å", "energy_meV_per_magnetic_atom": -104}, {"order": "spins opposed in all of the Mn–Mn pairs at 3.18 Å, half at 5.70 Å and half at 6.55 Å", "energy_meV_per_magnetic_atom": -72}, {"order": "spins opposed in half of the Mn–Mn pairs at 3.18 Å, 3/4 at 5.70 Å and half at 6.55 Å", "energy_meV_per_magnetic_atom": -30}, {"order": "parallel spins", "energy_meV_per_magnetic_atom": 0}]}, "structure": {"cell": {"a": 3.193, "b": 10.921, "c": 10.943}, "sites": [["Sr", "4c", 0, 0.1013, 0.25], ["Mn", "4c", 0, 0.8315, 0.25], ["Ta", "8f", 0, 0.3705, 0.0479], ["N", "4a", 0, 0, 0], ["N", "4c", 0, 0.4287, 0.25], ["N", "8f", 0, 0.2686, 0.6057]], "relaxed_in": "r²SCAN", "starting_structure": "a calculated one from the Alexandria database"}, "ground_state": {"method": "r²SCAN", "program": "dft", "energy_above_hull_meV_per_atom": 115}, "notes_on_the_results": {"notes": ["By their coarse meshes of k-points, the list's energies can be several meV off.", "Spins are opposed in all of the Mn–Mn pairs at 3.19 Å. The spins form (110) layers 1.0 to 2.0 Å apart, two up and two down.", "This is the lowest state found from 18 collinear starts. The list's distances and energies, per Mn, are from rougher runs with fewer k-points, on the structure relaxed from parallel spins. With the two compared states relaxed and with the full k-points, this state lies 153 meV per Mn below parallel spins. The list leaves out further states, from −29 up.", "In its magnetic order, a distortion strains the crystal by up to 0.4% and shifts atoms by up to 0.06 Å, which is averaged out in the structure that is given.", "The ground state's bands, in r²SCAN, touch or overlap only slightly, and that functional can close a real gap."]}}